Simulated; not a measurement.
{"formula": "Ce3AlC", "space_group": "Pm-3m", "property": "magnetic ground state among collinear orders", "method": {"name": "r²SCAN", "program": "dft", "known_error": "On compounds of Ce, Yb and the actinides in our tests, it told rightly whether a magnet has a net moment or is an antiferromagnet in 29 of 41, and gave moments to 30 of 43 that have no magnetic order."}, "notes": ["The moments are spins alone, and a site's is that within a sphere whose radius is about 0.4 of its atom's shortest bond.", "The polarisation is averaged over about 0.1 eV.", "r²SCAN leaves the 4f electron of trivalent Ce at the Fermi level, which can make an insulator a metal. A partly filled 4f shell has several states in r²SCAN, and a calculation can end in one that is up to 0.1 eV per atom above the lowest.", "r²SCAN can give a metal moments that are too large, or that the real one lacks, and can choose the wrong order.", "The moment on Ce is the spin alone, without the orbital moment, which opposes the spin and is usually larger."], "caution": "Some of these results are doubtful; see the notes after them.", "structure": {"cell": {"a": 4.986}, "sites": [["Ce", "3c", 0, 0.5, 0.5], ["Al", "1a", 0, 0, 0], ["C", "1b", 0.5, 0.5, 0.5]], "relaxed_in": "r²SCAN", "starting_structure": "a calculated one from the Materials Project"}, "values": {"magnetic_order": "ferromagnetic", "kind_of_order_is_decided_in_this_method": true, "net_moment_μB_per_formula_unit": 2.43, "magnetisation_T": 0.23, "site_moments_μB": {"Ce": 0.68, "Al": -0.12, "C": -0.11}, "spin_polarisation_at_fermi_level_percent": 39, "list_of_orders": [{"order": "parallel spins", "energy_meV_per_magnetic_atom": 0}, {"order": "spins opposed in 1/4 of the Ce–Ce pairs at 3.53 Å", "energy_meV_per_magnetic_atom": 13.3}, {"order": "spins opposed in 1/3 of the Ce–Ce pairs at 3.53 Å", "energy_meV_per_magnetic_atom": 17.5}, {"order": "spins opposed in half of the Ce–Ce pairs at 3.53 Å", "energy_meV_per_magnetic_atom": 26}]}, "ground_state": {"method": "r²SCAN", "program": "dft", "energy_above_hull_meV_per_atom": 0}, "notes_on_the_results": {"notes": ["By their coarse meshes of k-points, the list's energies can be several meV off.", "This is the lowest state found from seven collinear starts. The list's distances and energies, per Ce, are from rougher runs with fewer k-points, on the structure relaxed from parallel spins. With the two compared states relaxed and with the full k-points, the best other state of short period lies 17.0 meV per Ce higher. An order that turns over less often, as with two layers up and two down, lies closer to parallel spins, at +13.2 meV per Ce with the full k-points, but isn't counted as the best other state. The list leaves out further states, from +34 up."]}}